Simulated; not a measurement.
{"formula": "LiYb2Pt2", "space_group": "Immm", "property": "plasma frequency and Fermi velocity", "method": {"name": "r²SCAN", "program": "The DFT code and BoltzTraP2 26.3.1", "known_error": "In our tests on 28 metals, its plasma frequencies missed the measured ones by 13% in the median and were mostly too high, most of all in the magnets Fe and FeSn, at 1.7 and 2.6 times the measured."}, "notes": ["BoltzTraP2 interpolated the bands from 277 irreducible k-points. The sums over the Fermi surface are at 300 K, without spin–orbit coupling. The plasma frequency is Drude's, unscreened. All electrons are taken to have one mean free path λ, which isn't calculated. Correlations that make electrons heavier are left out.", "These are the figures of the magnetic order that is given, and can change much with that order.", "The remaining notes are on the crystal's structure and ground state.", "r²SCAN binds trivalent Yb too weakly, by about 0.6 eV for each Yb atom beyond its usual error, and divalent YbCl₂ by 0.4, in our tests against measurement. It also puts Yb's filled 4f levels too high, which narrows the gap of a compound of divalent Yb or closes it."], "caution": "The crystal's structure or ground state is in some doubt; see the notes after the results.", "values": {"plasma_frequency_eV": 2.59, "rms_fermi_velocity_1e5_m_per_s": 1.57, "resistivity_times_mean_free_path_1e-16_ohm_m2": 15.9, "lowest_plasma_frequency_eV": 2.2, "highest_plasma_frequency_eV": 3.09, "resistivity_times_mean_free_path_along_best_axis_1e-16_ohm_m2": 12.0, "resistivity_times_mean_free_path_along_worst_axis_1e-16_ohm_m2": 20.5}, "structure": {"cell": {"a": 4.174, "b": 5.729, "c": 8.409}, "sites": [["Li", "2a", 0, 0, 0], ["Yb", "4j", 0.5, 0, 0.3012], ["Pt", "4h", 0, 0.2393, 0.5]], "relaxed_in": "r²SCAN", "starting_structure": "a guess, made by putting other elements into another crystal's structure, and relaxing or resizing it with learned potentials"}, "ground_state": {"method": "r²SCAN", "program": "dft", "energy_above_hull_meV_per_atom": 0, "magnetic_order": "antiferromagnetic", "kind_of_order_is_decided_in_this_method": false}, "notes_on_the_results": {"notes": ["The plasma frequency is 3.09 eV along b, 2.39 along a and 2.20 along c, with a root mean square of 2.59. On their own k-mesh, these sums have 2.09 states per eV and atom at the Fermi level.", "The resistivity times λ is 12.0 × 10⁻¹⁶ Ω m² along b, 17.5 along a and 20.5 along c, with a harmonic mean of 15.9.", "The remaining notes are on the crystal's structure and ground state.", "The magnetic order is undecided, since the lowest states are too close to rank with confidence. DFT often gives a metal weak moments that the real one lacks, so this one's may not be real.", "Spin–orbit coupling takes the ground state's density of states at the Fermi level from 1.72 to 4.16 per eV per atom. So large a change may come from a sharp peak, and is then unreliable.", "Spin–orbit coupling takes the ground state's largest spin moment from 0.29 to 0.18 μB."]}, "run_times": {"this_property": ["r²SCAN single point with band energies, 3 runs (10 atoms, 576 k-points, spin-polarised): from 50 s (bands at 104 k-points) to 90 s (bands at 320 k-points) on 16 vCPUs (Intel Xeon), summing to 3.6 min.", "BoltzTraP2, band interpolation and Boltzmann transport, 2 runs (10 atoms): 13 s (26 bands, 104 irreducible k-points) and 16 s (28 bands, 277 irreducible k-points) on 4 vCPUs (Intel Xeon).", "Together these used 60 vCPU-minutes."]}}